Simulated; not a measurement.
{"formula": "EuSc2Se4", "space_group": "Pnma", "property": "relaxed structure and formation energy", "method": {"name": "r²SCAN", "program": "dft", "known_error": "On compounds other than oxides and halides in our tests, it missed measured formation enthalpies by 0.06 eV per atom and volumes by 1.6% on average. Its competing phases and elements may have used any of our builds. Put on one zero, their energies agreed within 0.13 meV per atom in nine of ten, but about one magnetic run in fifty ended in another state."}, "notes": ["A learned potential took the relaxation's first steps, and DFT finished it. No distortion of lower symmetry was looked for, except any that an order of spins or orbitals brings, so the crystal may be unstable against one.", "The hull is built from a list of measured and predicted phases of these elements, in the same method. Most of those were relaxed by a learned potential and then loosely by DFT, which in a few left the potential's cell as it was.", "In our tests the cohesive energies of 22 transition metals missed by 0.4 eV per atom on average, and a compound carries its elements' errors in proportion.", "A label such as Sc1 counts that element's sites, in the structure's order.", "Our list of phases has no other structure of this formula, so none was compared.", "r²SCAN can make the volume of a compound of divalent Eu 5% too small.", "r²SCAN can choose the wrong magnetic order, or give one to a crystal that really has none."], "caution": "Some of these results are doubtful; see the notes after them.", "values": {"formation_energy_eV_per_atom": -2.097, "energy_above_hull_meV_per_atom": 0, "cohesive_energy_eV_per_atom": 5.0, "band_gap_eV": 0.15, "gap_is_direct": true, "least_direct_gap_eV": 0.15, "density_g_per_cm3": 5.44, "volume_Å3_per_atom": 24.31, "magnetic_order": "antiferromagnetic", "kind_of_order_is_decided_in_this_method": false, "net_moment_μB_per_formula_unit": 0.0, "dimensions_of_bonding": 3, "is_polar": false, "nearest_neighbours_Å": {"Sc–Se": 2.67, "Eu–Se": 3.1}, "neighbours": {"Eu": "8 Se at 3.10 to 3.33 Å", "Sc1 and Sc2": "6 Se at 2.67 to 2.77 Å [ScSe₆ octahedron, angles 85 to 99°]", "Se1 and Se3": "3 Sc at 2.68 to 2.72 Å and 2 Eu at 3.10 to 3.15 Å", "Se2": "3 Sc (2 at 2.75 and 1 at 2.77 Å) and 2 Eu at 3.13 Å", "Se4": "3 Sc (2 at 2.67 and 1 at 2.69 Å) and 2 Eu at 3.26 and 3.33 Å"}, "shortest_distances_of_other_pairs_Å": {"Eu–Sc": 3.83, "Sc–Sc": 3.94, "Eu–Eu": 3.94}, "lowest_mixture_of_other_formulas": [{"formula": "Sc2Se3", "space_group": "Fddd", "share_of_atoms": 0.714, "formation_energy_eV_per_atom": -1.97, "structure_is_from": "the Materials Project"}, {"formula": "EuSe", "space_group": "Fm-3m", "share_of_atoms": 0.286, "formation_energy_eV_per_atom": -2.331, "structure_is_from": "the Materials Project"}], "energy_above_that_mixture_meV_per_atom": -23}, "structure": {"cell": {"a": 12.142, "b": 3.938, "c": 14.238}, "sites": [["Eu", "4c", 0.2385, 0.25, 0.1688], ["Sc", "4c", 0.0565, 0.25, 0.3889], ["Sc", "4c", 0.0834, 0.25, 0.9037], ["Se", "4c", 0.0916, 0.25, 0.5747], ["Se", "4c", 0.2973, 0.25, 0.8366], ["Se", "4c", 0.3749, 0.25, 0.5308], ["Se", "4c", 0.4696, 0.25, 0.2851]], "relaxed_in": "r²SCAN", "before_relaxation": {"source": "a calculated one from the Materials Project", "space_group": "Pnma", "cell": {"a": 11.49, "b": 3.784, "c": 13.687}, "sites": [["Eu", "4c", 0.2383, 0.25, 0.1683], ["Sc", "4c", 0.0588, 0.25, 0.3894], ["Sc", "4c", 0.0835, 0.25, 0.9032], ["Se", "4c", 0.0947, 0.25, 0.5767], ["Se", "4c", 0.2956, 0.25, 0.8374], ["Se", "4c", 0.3712, 0.25, 0.531], ["Se", "4c", 0.472, 0.25, 0.2836]]}}, "notes_on_the_results": {"notes": ["The lowest orders that were compared lie within 1 meV per magnetic atom of each other, so in this method the crystal would order only below about 10 K, if at all, unless other pairs of spins couple more strongly.", "Through its 8 Se, Eu shares faces with 2 Eu and 2 Sc, edges with 5 Sc, and corners with 2 Eu and 8 Sc. Through its 6 Se, Sc1 shares faces with 2 Eu, edges with 4 Sc, and corners with 6 Eu and 4 Sc (Sc–Se–Sc 121 to 132°). Through its 6 Se, Sc2 shares edges with 5 Eu and 4 Sc, and corners with 2 Eu and 4 Sc (Sc–Se–Sc 121 to 132°).", "The formation energy is relative to distorted bcc Eu (antiferromagnetic in r²SCAN), hcp Sc (ferromagnetic in r²SCAN, unlike the real metal; the moments lower that metal by about 40 meV per Sc atom) and trigonal Se.", "The relaxed crystal is itself among the listed phases, one from the Materials Project, and the Materials Project or the COD lists a sample in its space group.", "The magnetic order is undecided, since the lowest states are too close to rank with confidence.", "The band gap is direct, at Γ. r²SCAN puts europium's filled 4f states too high, so the real gap may be much wider than r²SCAN's."]}, "run_times": {"relaxation_and_ground_state": ["The learned potential PET-OMat, first guess at the structure, which DFT may not use (28 atoms): 10 s on 4 vCPUs (AMD EPYC).", "r²SCAN single point (28 atoms, 20 k-points, spin-polarised): 2.1 min on 4 vCPUs (Intel Xeon).", "r²SCAN single point, 17 runs (spin-polarised): from 13 s (28 atoms, 28 k-points, light settings) to 1.8 min (56 atoms, 16 k-points, light settings) on 16 vCPUs, summing to 13 min.", "r²SCAN relaxation (28 atoms, 56 k-points, spin-polarised, 5 steps): 49 s on 16 vCPUs (AMD EPYC).", "r²SCAN single point with band energies, 2 runs (28 atoms, 56 k-points, spin-polarised): 50 s (bands at 4 k-points) and 3.5 min (bands at 74 k-points) on 16 vCPUs.", "Together these used 5.1 vCPU-hours."]}}